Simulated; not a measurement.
{"formula": "Rb3AuBi2", "space_group": "C2/c", "property": "electric field gradients and quadrupole couplings", "method": {"name": "r²SCAN+rVV10", "program": "dft", "known_error": "These runs use's own PAW data, which differ from the ground state's."}, "notes": ["Spin–orbit coupling is left out, which can move the gradients at and beside Au and Bi. In our tests it moved some heavy elements' by next to nothing, and Bi's in Bi₂Se₃ by over half.", "The remaining notes are on the crystal's structure and ground state.", "With spin–orbit coupling a gap in r²SCAN+rVV10 is usually too narrow, so it needn't be nearer the real one than the gap without."], "caution": "Some of these results are doubtful; see the notes after them.", "values": {"sites": {"Rb1": {"Vzz_1e21_V_per_m2": 3.7, "asymmetry": 0.62, "isotope": "87Rb", "quadrupole_coupling_size_MHz": 12.0, "highest_NQR_line_MHz": 6.34}, "Rb2": {"Vzz_1e21_V_per_m2": 5.65, "asymmetry": 0.5, "isotope": "87Rb", "quadrupole_coupling_size_MHz": 18.3, "highest_NQR_line_MHz": 9.49}, "Au": {"Vzz_1e21_V_per_m2": -49.1, "asymmetry": 0.24, "isotope": "197Au", "quadrupole_coupling_size_MHz": 650, "highest_NQR_line_MHz": 328}, "Bi": {"Vzz_1e21_V_per_m2": 73.9, "asymmetry": 0.98, "isotope": "209Bi", "quadrupole_coupling_size_MHz": 754, "highest_NQR_line_MHz": 115}}}, "structure": {"cell": {"a": 11.926, "b": 7.205, "c": 12.057, "beta": 114.98}, "sites": [["Rb", "4e", 0, 0.1932, 0.25], ["Rb", "8f", 0.1981, 0.0926, 0.0735], ["Au", "4e", 0, 0.6745, 0.25], ["Bi", "8f", 0.1031, 0.3745, 0.5871]], "relaxed_in": "r²SCAN+rVV10", "starting_structure": "a calculated one from the Alexandria database"}, "ground_state": {"method": "r²SCAN+rVV10", "program": "dft", "energy_above_hull_meV_per_atom": 38, "magnetic_order": "none"}, "notes_on_the_results": {"notes": ["The gradients are for atoms at rest. Vzz is the tensor's principal value of largest size. A coupling is the size of eQVzz/h, for the isotope's tabulated quadrupole moment Q (Stone, IAEA, INDC(NDS)-0833, 2021, and for Bi arXiv:2503.19488). A site's number counts its element's sites in the structure's order.", "By Löwdin's projections in the DFT code, Bi's p orbital along the axis of Vzz holds 1.02 electrons, and the two across it 1.52 each on average. These counts move charge from anions to cations, so they compare only between sites with like neighbours, and to about 0.03 electron. In our tests such counts followed large changes of a gradient, but not always those of about 10%.", "The gradient at Au is less sure than the known error says. Those of linear gold(I) were 11 to 38% too small, and those of square-planar gold(III) up to 1.9 mm/s off, most of all where the measured one is near zero.", "Where the asymmetry is near 1, Vzz's sign and axis say little.", "The remaining notes are on the crystal's structure and ground state.", "Spin–orbit coupling narrows the gap in r²SCAN+rVV10 little, if at all. In our tests on such compounds of Pb, Bi or Po, that gap was typically 20 to 30% narrower than HSE06's, which may itself be too wide."]}, "run_times": {"this_property": ["r²SCAN+rVV10 single point with electric field gradients (12 atoms, 96 k-points): 31 s on 4 vCPUs (Intel Xeon).", "r²SCAN+rVV10 single point (12 atoms, 96 k-points): 20 s on 16 vCPUs (Intel Xeon).", "Together these used 7.4 vCPU-minutes."]}}